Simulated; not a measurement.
{"material": "amorphous SiO₂/largely crystalline HfO₂ with an oxide layer of 75% Y and 25% Nb", "family": "dipole layers between amorphous silica and largely crystalline hafnia", "design": {"dopant": "Nb", "codopant": "Y", "share": 75}, "added_cations_1e14_per_cm2": {"Nb": 1.81, "Y": 5.44}, "method": "Learned potentials made this structure. NEP89 quenched the two films, and PET-MAD relaxed them, and then, with every mass set to 25 u, melted the middle of the stack at 5000 K, held it at 3200 K for 4.5 ps, cooled it to 1400 K in 9 ps and then to 100 K, and relaxed it. r²SCAN at 500 eV (PAW, Γ point, dipole correction) then relaxed it for up to 12 steps, towards 0.12 eV/Å. Atoms tagged 0 stayed where the potentials put them, and those tagged 2 moved as one body. The undoped stacks' and crystalline oxides' values were calculated beforehand in the DFT code, with the same PAW files. A threshold shift is the vacuum step of a blank, which is the same stack with a layer of HfO₂, less this stack's.", "check_against_measurements": "This method missed its check: for six elements, differences between mean shifts were 0.32 V off, where 0.25 was allowed and predicting no change gives 0.44. That supports a large change's direction, and not its size. The other quantities are unchecked. No measured shift was compared for Nb. Measured with Y alone, in other stacks: −0.14 V for 0.1 nm of its oxide, and −0.22 V for 0.7 nm (Zheng et al., IEEE Transactions on Electron Devices, 2022).", "limits": "There is no silicon channel, gate metal or fixed charge, and the layer was put at the interface by hand. The potentials have no explicit long-range electrostatics. PET-MAD's energies favour large dipoles more than r²SCAN's do, so it probably exaggerates differences between layers. The slab's free faces can set its gap. The melt's height is fixed by an assumed volume for each oxide, which the added thickness mostly repeats.", "note": "This is one small glass. Its step scatters from glass to glass by 0.6 to 1.2 V, depending on the layer, so only the mean of many is a prediction. A state's shares are as the DFT code divides it among the atoms, and another division would give other shares.", "zero_of_the_shifts": "The blank only adds HfO₂ to HfO₂, which should shift nothing, yet its vacuum step lies 0.26 ± 0.05 V from that of the stack with no layer, for an unknown cause. So the zero of these shifts is unsure by about that much, and those from the blank were mostly more negative than the measured ones.", "threshold_shift_of_all_cells_V": {"mean": -0.374, "standard_error": 0.071, "cells": 128, "mean_from_the_stack_with_no_layer": -0.109}, "r2SCAN": {"vacuum_step_hafnia_less_silica_eV": -1.912, "slab_gap_eV": 3.088, "highest_filled_state_shares": {"O": 0.95, "Si": 0.04, "Hf": 0.0, "Y": 0.01, "Nb": 0.0}, "lowest_empty_state_shares": {"O": 0.3, "Si": 0.0, "Hf": 0.06, "Y": 0.01, "Nb": 0.63}, "threshold_shift_V": -0.473, "largest_force_left_eV_per_angstrom": 0.337, "dopants": {"Nb": {"effective_coordination_number": 4.12, "oxygen_bond_angstrom": 1.89, "share_of_its_oxygens_on_Si": 0.11, "share_of_its_oxygens_on_Hf": 0.44}, "Y": {"effective_coordination_number": 5.29, "oxygen_bond_angstrom": 2.266, "share_of_its_oxygens_on_Si": 0.5, "share_of_its_oxygens_on_Hf": 0.5}}, "Si_O_Si_bridges": 40, "oxygens_on_one_Si": 16, "O_O_bonds": 0}, "structure_from_the_learned_potentials": {"cell_angstrom": [10.5, 10.5, 30.0], "elements": "O Si Si Si O O O Si O O O Si Si O Si O Si Si Si O Si O O Si O O O Si Si O O O O O Si O O Si O O Si O O O O Si O O Si O O O O Si O Si O O O Si Si O O Si O O O O O O O O Hf O O Hf O O O O Hf O O Hf Hf O Hf O O O Hf O Hf O O O O O Hf O Hf O O O Hf O O Hf O O Hf Hf O O Hf O O O O Hf Hf O O O O Hf O Hf O O Hf O O O Hf O O O Hf O Hf O O Hf O O O O O O O O Y O Y O O O Nb Nb O Y O Y Y Y", "tags": "1110001111100100011011100101100111000101100000110010101100000111001000012121221112122112221111122121211122121111212222112211112222121122222211211111111111111111111111", "positions_angstrom": [[3.102, 5.224, 12.141], [3.512, 3.724, 11.684], [6.714, 6.917, 9.439], [1.159, 3.825, 6.256], [6.919, 7.622, 6.272], [6.469, 1.469, 6.494], [10.035, 4.35, 10.254], [8.33, 4.439, 10.652], [9.634, 2.156, 12.886], [7.635, 0.82, 11.492], [3.499, 1.117, 10.949], [8.874, 3.632, 6.582], [10.361, 4.846, 8.757], [10.481, 2.959, 15.316], [3.841, 4.795, 6.06], [1.033, 4.197, 7.843], [7.846, 0.888, 7.171], [7.148, 1.441, 10.072], [4.42, 10.458, 10.285], [4.77, 3.497, 5.661], [4.495, 5.702, 15.434], [9.87, 1.045, 10.363], [2.702, 2.783, 16.055], [8.081, 8.376, 7.156], [1.217, 0.791, 8.493], [5.306, 6.918, 14.617], [1.856, 8.238, 7.674], [2.525, 9.544, 17.246], [0.412, 0.035, 9.649], [8.982, 2.022, 6.875], [10.392, 9.069, 9.126], [0.552, 5.352, 14.184], [5.917, 7.079, 10.8], [8.762, 0.578, 15.788], [2.26, 1.358, 7.39], [3.602, 4.779, 7.659], [3.718, 9.927, 8.884], [9.188, 0.98, 11.884], [2.317, 4.683, 5.468], [7.604, 3.033, 10.206], [5.353, 2.938, 14.036], [7.567, 8.204, 8.715], [1.594, 2.268, 6.242], [10.159, 4.002, 5.63], [4.715, 6.122, 5.738], [6.066, 3.047, 6.544], [4.721, 3.071, 12.526], [5.629, 0.978, 9.9], [0.318, 7.854, 8.149], [0.245, 6.421, 8.923], [1.388, 10.318, 10.971], [8.157, 9.908, 6.615], [2.74, 0.205, 16.115], [4.162, 3.597, 8.602], [8.544, 4.782, 12.186], [2.192, 1.156, 11.826], [7.372, 3.883, 6.02], [3.384, 2.216, 8.203], [7.768, 0.681, 8.756], [3.17, 9.232, 7.507], [5.41, 7.195, 6.748], [4.001, 3.898, 10.145], [7.745, 5.676, 9.773], [3.726, 1.549, 16.074], [5.585, 6.609, 8.263], [2.811, 0.039, 6.614], [4.834, 4.284, 14.776], [9.612, 7.793, 7.029], [8.996, 4.578, 7.904], [4.389, 8.449, 6.816], [5.712, 3.369, 8.116], [4.592, 9.323, 11.376], [4.098, 0.008, 24.104], [6.442, 9.052, 16.731], [5.57, 0.009, 22.719], [2.904, 0.223, 20.43], [2.805, 8.765, 24.476], [8.09, 7.007, 22.524], [6.71, 3.344, 18.941], [7.008, 8.733, 20.67], [1.435, 4.264, 15.762], [8.093, 3.508, 22.525], [7.064, 7.128, 18.461], [4.098, 3.508, 24.106], [6.682, 5.261, 23.01], [1.768, 6.993, 18.98], [0.445, 5.417, 18.921], [5.565, 7.009, 22.716], [10.499, 1.758, 24.527], [10.498, 8.759, 24.529], [6.921, 7.068, 16.133], [9.729, 7.165, 18.862], [8.138, 3.363, 20.426], [3.904, 4.953, 20.118], [1.494, 5.268, 20.901], [2.844, 0.009, 22.518], [5.246, 8.757, 24.532], [1.933, 8.806, 20.82], [9.35, 3.508, 24.107], [9.734, 10.19, 12.69], [1.431, 5.262, 23.004], [8.744, 8.286, 16.275], [6.978, 5.407, 20.843], [1.603, 1.704, 20.923], [1.435, 1.76, 23.003], [0.314, 7.011, 22.714], [4.731, 7.344, 19.731], [6.685, 1.758, 23.012], [6.929, 2.895, 14.114], [6.82, 1.615, 20.906], [5.6, 8.807, 18.685], [8.247, 7.111, 20.292], [5.57, 3.509, 22.719], [2.002, 10.28, 18.676], [1.434, 8.761, 23.002], [0.319, 0.01, 22.713], [10.496, 5.26, 24.529], [5.243, 5.26, 24.532], [9.31, 4.9, 19.933], [2.51, 3.47, 20.331], [9.348, 7.009, 24.106], [8.096, 0.002, 22.526], [1.569, 3.778, 18.646], [0.321, 5.444, 16.927], [9.509, 10.026, 18.463], [8.402, 0.011, 20.368], [2.842, 3.511, 22.522], [9.352, 0.006, 24.105], [8.056, 5.261, 24.48], [8.059, 1.761, 24.481], [0.512, 8.707, 19.168], [2.802, 5.264, 24.475], [4.748, 10.249, 19.809], [5.412, 5.806, 16.83], [6.683, 8.759, 23.009], [2.838, 7.018, 22.52], [0.317, 3.511, 22.714], [2.806, 1.761, 24.475], [4.095, 7.01, 24.104], [5.246, 1.758, 24.532], [3.021, 6.784, 20.474], [9.282, 1.789, 20.205], [8.056, 8.758, 24.482], [5.636, 1.6, 19.111], [3.961, 2.094, 20.068], [2.912, 5.778, 15.653], [7.067, 0.086, 18.662], [8.277, 5.934, 15.331], [1.17, 8.65, 17.045], [10.153, 7.47, 12.289], [4.715, 1.536, 17.363], [3.906, 8.8, 17.579], [10.453, 7.15, 15.58], [2.071, 2.838, 11.839], [5.697, 5.361, 19.01], [4.639, 1.636, 14.736], [2.223, 7.701, 12.189], [0.732, 8.9, 14.434], [0.776, 8.861, 12.608], [8.229, 9.921, 17.029], [9.6, 8.848, 20.714], [0.878, 5.67, 12.109], [1.886, 0.55, 13.258], [8.753, 3.96, 14.158], [4.442, 7.388, 12.238], [0.146, 0.943, 14.571]]}, "structure_after_r2SCAN": {"cell_angstrom": [10.5, 10.5, 30.0], "elements": "O Si Si Si O O O Si O O O Si Si O Si O Si Si Si O Si O O Si O O O Si Si O O O O O Si O O Si O O Si O O O O Si O O Si O O O O Si O Si O O O Si Si O O Si O O O O O O O O Hf O O Hf O O O O Hf O O Hf Hf O Hf O O O Hf O Hf O O O O O Hf O Hf O O O Hf O O Hf O O Hf Hf O O Hf O O O O Hf Hf O O O O Hf O Hf O O Hf O O O Hf O O O Hf O Hf O O Hf O O O O O O O O Y O Y O O O Nb Nb O Y O Y Y Y", "tags": "1110001111100100011011100101100111000101100000110010101100000111001000012121221112122112221111122121211122121111212222112211112222121122222211211111111111111111111111", "positions_angstrom": [[2.822, 5.186, 12.081], [3.308, 3.719, 11.616], [6.707, 6.919, 9.432], [1.159, 3.825, 6.256], [6.919, 7.622, 6.272], [6.469, 1.469, 6.494], [10.005, 4.326, 10.236], [8.291, 4.412, 10.614], [9.532, 2.1, 12.93], [7.605, 0.78, 11.482], [3.5, 1.079, 11.019], [8.874, 3.632, 6.582], [10.361, 4.846, 8.757], [9.97, 2.953, 15.536], [3.841, 4.795, 6.06], [1.033, 4.197, 7.843], [7.846, 0.888, 7.171], [7.122, 1.414, 10.069], [4.393, 10.436, 10.297], [4.77, 3.497, 5.661], [4.106, 5.574, 15.294], [9.862, 1.031, 10.39], [2.093, 2.624, 15.489], [8.081, 8.376, 7.156], [1.217, 0.791, 8.493], [4.88, 6.747, 14.388], [1.856, 8.238, 7.674], [1.943, 9.537, 17.016], [0.4, 0.037, 9.64], [8.982, 2.022, 6.875], [10.392, 9.069, 9.126], [0.221, 5.121, 14.149], [5.904, 7.057, 10.794], [8.505, 0.484, 15.523], [2.26, 1.358, 7.39], [3.602, 4.779, 7.659], [3.718, 9.927, 8.884], [9.154, 0.921, 11.899], [2.317, 4.683, 5.468], [7.562, 3.012, 10.196], [5.069, 2.844, 13.979], [7.567, 8.204, 8.715], [1.594, 2.268, 6.242], [10.159, 4.002, 5.63], [4.715, 6.122, 5.738], [6.066, 3.047, 6.544], [4.537, 3.137, 12.473], [5.604, 0.95, 9.902], [0.318, 7.854, 8.149], [0.245, 6.421, 8.923], [1.39, 10.292, 10.925], [8.157, 9.908, 6.615], [2.182, 0.211, 15.903], [4.162, 3.597, 8.602], [8.544, 4.764, 12.145], [2.121, 1.108, 11.782], [7.372, 3.883, 6.02], [3.384, 2.216, 8.203], [7.768, 0.681, 8.756], [3.17, 9.232, 7.507], [5.41, 7.195, 6.748], [3.923, 3.931, 10.128], [7.735, 5.671, 9.757], [3.221, 1.507, 15.752], [5.585, 6.609, 8.263], [2.811, 0.039, 6.614], [4.491, 4.092, 14.841], [9.612, 7.793, 7.029], [8.996, 4.578, 7.904], [4.389, 8.449, 6.816], [5.712, 3.369, 8.116], [4.53, 9.271, 11.361], [3.476, 0.063, 23.838], [5.952, 9.035, 16.423], [4.948, 0.064, 22.453], [2.344, 0.295, 20.178], [2.183, 8.821, 24.21], [7.468, 7.062, 22.258], [6.105, 3.391, 18.686], [6.376, 8.809, 20.424], [0.97, 4.243, 15.878], [7.471, 3.563, 22.26], [6.53, 7.194, 18.265], [3.476, 3.564, 23.84], [6.06, 5.316, 22.744], [1.203, 7.075, 18.739], [-0.16, 5.519, 18.645], [4.943, 7.065, 22.451], [9.877, 1.813, 24.261], [9.876, 8.815, 24.263], [6.504, 7.051, 15.897], [9.164, 7.204, 18.764], [7.534, 3.393, 20.16], [3.328, 5.007, 19.922], [0.884, 5.291, 20.61], [2.222, 0.064, 22.252], [4.624, 8.812, 24.266], [1.324, 8.88, 20.584], [8.728, 3.563, 23.841], [9.673, 10.092, 12.66], [0.809, 5.318, 22.739], [8.3, 8.254, 16.067], [6.423, 5.453, 20.601], [1.018, 1.786, 20.635], [0.813, 1.816, 22.737], [-0.308, 7.067, 22.448], [4.144, 7.406, 19.465], [6.063, 1.814, 22.746], [6.639, 2.8, 14.098], [6.198, 1.65, 20.638], [5.049, 8.847, 18.388], [7.627, 7.21, 20.081], [4.948, 3.565, 22.454], [1.468, 10.324, 18.435], [0.812, 8.816, 22.736], [-0.303, 0.065, 22.447], [9.874, 5.315, 24.263], [4.621, 5.315, 24.266], [8.747, 4.807, 19.572], [1.923, 3.53, 20.018], [8.726, 7.064, 23.84], [7.474, 0.058, 22.26], [1.152, 3.94, 18.19], [-0.27, 5.654, 16.697], [8.91, 10.062, 18.251], [7.774, 0.068, 20.102], [2.22, 3.566, 22.256], [8.73, 0.062, 23.84], [7.434, 5.316, 24.214], [7.437, 1.816, 24.215], [-0.077, 8.774, 18.957], [2.18, 5.32, 24.21], [4.156, 10.296, 19.498], [5.022, 5.822, 16.658], [6.061, 8.814, 22.744], [2.216, 7.073, 22.254], [-0.305, 3.566, 22.448], [2.184, 1.817, 24.209], [3.473, 7.066, 23.839], [4.624, 1.814, 24.266], [2.442, 6.842, 20.215], [8.68, 1.818, 19.98], [7.434, 8.813, 24.216], [5.055, 1.644, 18.829], [3.379, 2.157, 19.808], [2.543, 5.625, 15.6], [6.474, 0.141, 18.342], [7.831, 5.932, 15.041], [0.538, 8.723, 16.871], [10.019, 7.411, 12.755], [4.068, 1.653, 17.116], [3.338, 8.804, 17.288], [9.992, 7.157, 15.104], [1.927, 2.764, 11.707], [5.126, 5.412, 18.812], [4.286, 1.503, 14.534], [2.003, 7.67, 11.908], [0.965, 8.794, 14.424], [0.746, 8.859, 12.647], [7.753, 9.923, 16.726], [8.977, 8.94, 20.511], [0.575, 5.589, 12.111], [1.716, 0.536, 13.203], [8.472, 3.875, 14.133], [4.246, 7.299, 12.062], [0.098, 1.076, 14.672]]}, "run_times": ["melt and quench of 2 cells with the learned potential PET-MAD, 64 runs (166 atoms): 2,129 to 5,341 s each on 4 vCPUs (AMD EPYC, Intel Xeon).", "r²SCAN relaxation, 128 runs (166 atoms): 112 to 781 s each on 16 vCPUs (AMD EPYC, Intel Xeon).", "HSE06 single point, 4 runs (166 atoms): 390 to 720 s each on 16 vCPUs (AMD EPYC, Intel Xeon)."]}